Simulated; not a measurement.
{"formula": "AgScTe2", "space_group": "R3m", "property": "effective masses", "method": {"name": "r²SCAN+rVV10 without spin–orbit coupling or phonons, as the bare bands' conductivity masses, averaged over each edge's carriers at 300 K", "program": "The DFT code and BoltzTraP2 26.3.1", "known_error": "In our tests against HSE06 with spin–orbit coupling, r²SCAN's mean masses were 8% off for the electrons of 12 semiconductors and 13% off for the holes of nine, which were mostly too light."}, "notes": ["A carrier's mass is the harmonic mean over directions.", "The distance to the next band is the least at one k-point, among the states within 0.1 eV of the edge.", "Spin–orbit coupling on its heavy atoms can change the masses markedly.", "Spin–orbit coupling splits a degenerate valence top, and can make the holes' density-of-states mass lighter.", "Coordinates of k are in the reciprocal axes of the conventional cell.", "The remaining notes are on the crystal's structure and ground state.", "r²SCAN+rVV10 puts Cu's and Ag's filled d levels too high, so such a compound's gap is typically 0.6 to 1.1 eV too narrow, and can close.", "With spin–orbit coupling a gap in r²SCAN+rVV10 is usually too narrow, so it needn't be nearer the real one than the gap without."], "caution": "The crystal's structure or ground state is in some doubt; see the notes after the results.", "values": {"electron_mass_mₑ": 0.6, "electron_masses_by_direction_mₑ": {"in the ab plane": 0.53, "along c": 0.81}, "electron_density_of_states_mass_mₑ": 1.8, "effective_density_of_conduction_states_at_300_K_per_cm3": 6.1e+19, "conduction_bottom_at": "zone-boundary point k = (0, 0.5, 1)", "distance_to_the_next_conduction_band_eV": 1.27, "hole_mass_mₑ": 0.33, "hole_masses_by_direction_mₑ": {"in the ab plane": 0.26, "along c": 0.74}, "hole_density_of_states_mass_mₑ": 0.6, "effective_density_of_valence_states_at_300_K_per_cm3": 1.2e+19, "valence_top_at": "Γ", "distance_to_the_next_valence_band_eV": 0.0}, "structure": {"cell": {"a": 4.229, "c": 22.278}, "sites": [["Ag", "3a", 0, 0, 0], ["Sc", "3a", 0, 0, 0.1425], ["Te", "3a", 0, 0, 0.3983], ["Te", "3a", 0, 0, 0.879]], "relaxed_in": "r²SCAN+rVV10", "starting_structure": "a calculated one from the Open Quantum Materials Database"}, "ground_state": {"method": "r²SCAN+rVV10", "program": "dft", "energy_above_hull_meV_per_atom": 21, "magnetic_order": "none"}, "notes_on_the_results": {"notes": ["Two bands meet at the valence top.", "The remaining notes are on the crystal's structure and ground state.", "Another structure of this formula, one built by analogy with a form of AgScSe₂, in space group P-3m1, lies 17 meV per atom below the crystal."]}, "run_times": {"this_property": ["r²SCAN+rVV10 single point with band energies, 4 runs (4 atoms, 242 k-points): from 10 s (bands at 58 k-points) to 20 s (bands at 253 k-points) on 4 vCPUs (AMD EPYC), summing to 57 s.", "r²SCAN+rVV10 single point with band energies, 2 runs (4 atoms, 242 k-points, bands at 320 k-points): 7 to 12 s each on 16 vCPUs (AMD EPYC).", "BoltzTraP2, band interpolation and Boltzmann transport (4 atoms, 4 bands, 657 irreducible k-points): 27 s on 4 vCPUs (AMD EPYC).", "Together these used 11 vCPU-minutes."]}}